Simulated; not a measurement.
{"formula": "ScInO2Cl2", "space_group": "Pmm2", "property": "refractive index and optical absorption", "method": {"name": "r²SCAN+rVV10 by independent particles, moved to HSE06's gap, without excitons, local fields, phonons or spin–orbit coupling", "program": "dft", "known_error": "In our tests on 54 crystals with direct gaps over 1.2 eV, it missed the refractive index measured below the gap by 3% on average, while Abbe numbers were about a quarter too high, and absorption near the edge was often only half the measured."}, "notes": ["Local fields would lower the index and the absorption most for light polarised perpendicular to its layers. In our tests on four layered semiconductors, that index less the one within the layers was 0.2 to 0.6 too high, so a large birefringence may be half the real one, and a small one many times too small or of the wrong sign.", "The remaining notes are on the crystal's structure and ground state.", "The gap in r²SCAN+rVV10 is typically 20 to 30% too narrow, by our tests."], "values": {"refractive_index_at_long_wavelengths": 1.86, "electronic_permittivity": 3.46, "refractive_index_at_589_nm": 1.89, "refractive_index_at_589_nm_by_polarisation": {"along a": 1.94, "along b": 1.85, "along c": 1.9}, "birefringence_at_long_wavelengths": 0.087, "birefringence_at_589_nm": 0.093, "abbe_number": 35, "onset_of_direct_absorption_at_1_per_μm_eV": 5.28, "onset_above_band_gap_eV": 0.49, "onset_of_direct_absorption_at_10_per_μm_eV": 5.88, "direct_absorption_at_589_nm_per_μm": 0, "efficiency_of_an_ideal_solar_cell_0.5_μm_thick_by_direct_absorption_percent": 0.0}, "structure": {"cell": {"a": 3.508, "b": 3.999, "c": 8.078}, "sites": [["Sc", "1a", 0, 0, 0], ["In", "1d", 0.5, 0.5, 0.2425], ["O", "1b", 0, 0.5, 0.0706], ["O", "1c", 0.5, 0, 0.1567], ["Cl", "1b", 0, 0.5, 0.4644], ["Cl", "1c", 0.5, 0, 0.777]], "relaxed_in": "r²SCAN+rVV10", "starting_structure": "a calculated one from the Open Quantum Materials Database"}, "ground_state": {"method": "r²SCAN+rVV10", "program": "dft", "energy_above_hull_meV_per_atom": 52, "magnetic_order": "none"}, "notes_on_the_results": {"notes": ["Every transition is moved up by 0.96 eV, which makes the least direct gap 5.12 eV, as in HSE06. The band gap in HSE06 is 4.79 eV, and without phonons nothing is absorbed between the two.", "The transition across r²SCAN+rVV10's least direct gap, at Γ, is weak: its Kane energy 2|p|²/m is 0.45 eV, as a mean over polarisations (1.4 along a, 0.00 along b and 0.00 along c). The first transition at that point whose mean Kane energy is 1 eV or more lies 0.16 eV higher.", "Some polarisation reaches 1 per μm at 5.20 eV, and at 5.36 eV all of them do, a spread of 0.16 eV. By axis, it is first reached at 5.20 eV along a, 5.36 eV along b and 5.26 eV along c.", "Up to 12 eV, the mean ε₂, smoothed by 0.1 eV, has peaks of 4.2 at 6.7 eV, 4.9 at 8.8 eV and 3.8 at 10.5 eV.", "The onsets share the error of HSE06's gap. In our tests on crystals other than halides to which it gave 4 to 6 eV, HSE06 missed 14 measured band gaps by 0.4 eV on average, nearly always too narrow, and 28 edges of absorption by as much, either way."]}, "run_times": {"this_property": ["HSE06 single point with band energies (6 atoms, 64 k-points, bands at 1 k-point): 12 s on 16 vCPUs (Intel Xeon).", "r²SCAN+rVV10 single point with independent-particle optics (6 atoms, 144 k-points, 72-point k-mesh for the optics, 53 bands, k·p interpolation between the k-points): 40 s on 4 vCPUs (Intel Xeon).", "r²SCAN+rVV10 single point with independent-particle optics (6 atoms, 144 k-points, 1 k-point for the optics, 18 empty bands): 28 s on 4 vCPUs (Intel Xeon).", "Together these used 7.7 vCPU-minutes."]}}